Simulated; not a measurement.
{"formula": "C11H13NO", "space_group": "P2_1", "property": "refractive index and optical absorption", "method": {"name": "r²SCAN+rVV10 by independent particles, moved to HSE06's gap, without excitons, local fields, phonons or spin–orbit coupling", "program": "dft", "known_error": "In our tests on three crystals of molecules or rare-gas atoms the refractive index was 6 to 9% too high, partly because their relaxed cells are denser than the measured ones."}, "notes": ["The onsets rest on HSE06's gap, which is too narrow in such crystals, and leave out excitons, which lower a real edge and so take back much of that error, or reverse it. In our two tests, that gap lay 0.3 and 0.4 eV above the measured edge of absorption.", "Coordinates of k are in the reciprocal axes of the conventional cell.", "The remaining notes are on the crystal's structure and ground state.", "In a crystal of molecules, the gap in r²SCAN+rVV10 was typically 35 to 45% narrower than by G₀W₀ in our tests."], "structure": {"cell": {"a": 7.382, "b": 5.068, "c": 12.224, "beta": 102.31}, "sites": [["C", "2a", 0.0026, 0, 0.2302], ["C", "2a", 0.006, 0.154, 0.1364], ["C", "2a", 0.1399, 0.8138, 0.2668], ["C", "2a", 0.1474, 0.1173, 0.0791], ["C", "2a", 0.278, 0.0791, 0.5719], ["C", "2a", 0.2858, 0.778, 0.2113], ["C", "2a", 0.2854, 0.9311, 0.1161], ["C", "2a", 0.4224, 0.0385, 0.8188], ["C", "2a", 0.4098, 0.3746, 0.3317], ["C", "2a", 0.4415, 0.5916, 0.2547], ["C", "2a", 0.4809, 0.1076, 0.6171], ["H", "2a", 0.0994, 0.8019, 0.8916], ["H", "2a", 0.0467, 0.3019, 0.5057], ["H", "2a", 0.106, 0.5273, 0.7234], ["H", "2a", 0.1341, 0.6992, 0.3409], ["H", "2a", 0.1502, 0.2356, 0.0054], ["H", "2a", 0.2476, 0.4814, 0.5537], ["H", "2a", 0.272, 0.3443, 0.3461], ["H", "2a", 0.3175, 0.8978, 0.7785], ["H", "2a", 0.3505, 0.2172, 0.8363], ["H", "2a", 0.3953, 0.9076, 0.0707], ["H", "2a", 0.4513, 0.754, 0.4252], ["H", "2a", 0.4946, 0.9538, 0.8985], ["H", "2a", 0.4889, 0.1959, 0.3283], ["O", "2a", 0.2005, 0.8591, 0.5634], ["N", "2a", 0.1854, 0.3021, 0.5413]], "relaxed_in": "r²SCAN+rVV10", "starting_structure": "a measured one from the Crystallography Open Database"}, "values": {"refractive_index_at_long_wavelengths": 1.73, "electronic_permittivity": 2.98, "refractive_index_at_589_nm": 1.76, "refractive_index_at_589_nm_by_polarisation": {"along c": 1.74, "along b": 1.76, "perpendicular to the bc plane": 1.78}, "birefringence_at_long_wavelengths": 0.031, "birefringence_at_589_nm": 0.036, "abbe_number": 27, "onset_of_direct_absorption_at_1_per_μm_eV": 4.93, "onset_above_band_gap_eV": 0.2, "onset_of_direct_absorption_at_10_per_μm_eV": 5.08, "direct_absorption_at_589_nm_per_μm": 0, "efficiency_of_an_ideal_solar_cell_0.5_μm_thick_by_direct_absorption_percent": 0.0}, "ground_state": {"method": "r²SCAN+rVV10", "program": "dft", "energy_above_hull_meV_per_atom": 142, "magnetic_order": "none"}, "notes_on_the_results": {"notes": ["Every transition is moved up by 0.83 eV, which makes the least direct gap 4.93 eV, as in HSE06. The band gap in HSE06 is 4.73 eV, and without phonons nothing is absorbed between the two.", "The transition across r²SCAN+rVV10's least direct gap, at the zone-boundary point k = (0, 0, 0.5), is weak: its Kane energy 2|p|²/m is 0.08 eV, as a mean over polarisations. The first transition at that point whose mean Kane energy is 1 eV or more lies 0.47 eV higher.", "Some polarisation reaches 1 per μm at 4.93 eV, and at 5.08 eV all of them do, a spread of 0.14 eV. The first polarisation lies nearly perpendicular to the bc plane and the last at 10° from c, 87° apart.", "Up to 12 eV, the mean ε₂, smoothed by 0.1 eV, has 5 peaks, of which the lowest in energy and the most prominent are 4.0 at 5.4 eV, 3.3 at 6.3 eV, 1.9 at 6.9 eV and 1.3 at 7.4 eV."]}, "run_times": {"this_property": ["HSE06 single point with band energies (52 atoms, 12 k-points, bands at 7 k-points): 44 s on 16 vCPUs (Intel Xeon).", "r²SCAN+rVV10 single point with independent-particle optics (52 atoms, 36 k-points, 18-point k-mesh for the optics, 184 bands, k·p interpolation between the k-points): 55 s on 16 vCPUs (AMD EPYC).", "r²SCAN+rVV10 single point with independent-particle optics (52 atoms, 36 k-points, 1 k-point for the optics, 75 empty bands): 32 s on 16 vCPUs (Intel Xeon).", "Together these used 35 vCPU-minutes."]}}